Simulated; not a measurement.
{"title": "The resistivity that dilute Ga adds to TiSi2", "method": "Plane-wave PAW DFT in our DFT code, at 570 eV with a Fermi–Dirac smearing of 0.1 eV. In a small cell of 96 sites, r²SCAN relaxed each defect from one or more shaken starts with no symmetry, and the lowest end was searched for lower electronic and magnetic states in each functional but LAK, which is run without spin, and only where r²SCAN finds no moment. A moment that gains under 0.01 eV is dropped. That form, and up to two within 0.2 eV of it, were then relaxed with their symmetry held in a large cell of 192 sites at the crystal's own lattice, which chose between them. The resistivity is that of a lone defect in the infinite metal, to all orders in the large cell's self-consistent potential (on 3×3×3 k-points), and is averaged over its equivalent sites and orientations. One at.% is one defect for each 100 of the crystal's atoms. PBEsol, RPBE and LAK take the same structure, scaled to their own volume of the crystal. It's the cold, dilute limit, with no phonons, clusters or Kondo effect, and with no spin–orbit coupling unless that is named.", "our tests": "In our r²SCAN tests on about ten symmetric defects in six good metals, a denser mesh or a smearing of 0.04 eV changed the resistivity by at most 2%, and a cell of half the size by at most 4% (or 5% for one very weak scatterer). On 28 impurities' places, about twice as many fresh starts of the same kinds found nothing lower by more than about 0.01 eV, but other kinds of start often did. The functionals' spread is no bound on the error. Where H, B, C, N, O, F, P, S, Cl or Ar stands for a host atom, it was also searched from farther off that site. That found a lower form or pair at about one site in five, as their records say. Other guests had that search only in a few roomy hosts. About 600 of the searched sites also had a wider search in VASP, which led to a still lower form or pair at about 4% of them, so some of the rest probably have one too.", "lab check": "This method passed its lab check on elemental metals. The main method differed from the measured residual resistivities of 67 solutes and vacancies, in 12 elemental metals, by 30% on average, where our limit for passing is 35%. The 6 vacancies were off by a factor of 1.6 on average (5 too high), and the 12 solutes in cobalt by a factor of 1.6 on average (11 too low). The worst was a magnetic solute, too low by a factor of 4.9 in r²SCAN, but within a quarter in three other functionals. The main method differed from 6 less certain values, among them Ru's only two, by a factor of 2.3 on average. We found no measurement for Rh, Ir or a compound.", "host": {"formula": "TiSi2", "structure": "C54", "space group": "Fddd (70)", "a, b and c in r²SCAN, Å": [4.779, 8.229, 8.523]}, "defects": [{"defect": "Ga on the Ti site", "the added resistivity in the dilute limit, in µΩ·cm per at.%, as a mean over directions": {"r²SCAN": 33.1, "PBEsol": 34.1, "RPBE": 33.1, "LAK": 32.0}, "the methods' range, as % of their mean": 6, "that resistivity along each axis, in r²SCAN": {"a": 34.0, "b": 31.4, "c": 33.8}, "that resistivity from the small cell, in r²SCAN": {"relaxed": 32.9, "with the host's atoms left on their sites": 22.8}, "the relaxed defect, in r²SCAN": {"nearest atoms' distances from it, Å (and those of their sites in the perfect crystal)": ["4 Si at 2.63 (2.55)", "4 Si at 2.88 (2.74)", "2 Si at 2.93 (2.78)", "4 Ti at 3.18 (3.19)"], "largest move of a host atom, Å": 0.16, "swelling of the crystal at a fixed number of sites, Å³, from the stress": 3.3, "Bader charge, e": 0.25, "host atoms' median Bader charges, e": {"Ti": 1.25, "Si": -0.62}}, "search": {"starts": 1}}, {"defect": "Ga on the Si site", "the added resistivity in the dilute limit, in µΩ·cm per at.%, as a mean over directions": {"r²SCAN": 2.39, "PBEsol": 2.32, "RPBE": 2.47, "LAK": 2.37}, "the methods' range, as % of their mean": 6, "that resistivity along each axis, in r²SCAN": {"a": 2.25, "b": 2.35, "c": 2.56}, "that resistivity from the small cell, in r²SCAN": {"relaxed": 2.37, "with the host's atoms left on their sites": 1.63}, "the relaxed defect, in r²SCAN": {"nearest atoms' distances from it, Å (and those of their sites in the perfect crystal)": ["2 Si at 2.56 (2.53)", "2 Ti at 2.59 (2.54)", "1 Si at 2.73 (2.70)", "2 Si at 2.76 (2.78)", "2 Ti at 2.78 (2.75)", "1 Ti at 2.80 (2.75)", "2 Si at 3.16 (3.17)", "2 Si at 3.19 (3.21)"], "largest move of a host atom, Å": 0.05, "swelling of the crystal at a fixed number of sites, Å³, from the stress": 3.7, "Bader charge, e": -0.29, "host atoms' median Bader charges, e": {"Ti": 1.25, "Si": -0.63}}, "search": {"starts": 1}}], "where it sits": {"about": "Each place's energy over the lowest one's, in eV, with any host atom that it replaces returned to the crystal. Vibrations are left out, and this doesn't say how much dissolves. The energies depend on the host's chemical potentials, and are given at the two outer bounds, where one of its own point defects costs nothing. A compound that forms a second phase first can stop an eV or more short of either. A functional is left out if those defects lack it, or if in it they would form by themselves. A place that is lowest at both bounds is lowest at any composition, and otherwise these don't settle it.", "at the bound that is rich in Ti": {"on the Ti site": {"r²SCAN": 4.34, "PBEsol": 4.22, "RPBE": 3.98}, "on the Si site": {"r²SCAN": 0.0, "PBEsol": 0.0, "RPBE": 0.0}}, "at the bound that is rich in Si": {"on the Ti site": {"r²SCAN": 0.0, "PBEsol": 0.0, "RPBE": 0.0}, "on the Si site": {"r²SCAN": 1.15, "PBEsol": 1.08, "RPBE": 1.07}}, "halfway between those": {"on the Ti site": {"r²SCAN": 1.6, "PBEsol": 1.57, "RPBE": 1.46}, "on the Si site": {"r²SCAN": 0.0, "PBEsol": 0.0, "RPBE": 0.0}}}, "series": ["The resistivity of Ga in place of an atom in conductors for wiring", "The resistivity of foreign atoms on the Ti site of TiSi2", "The resistivity of foreign atoms on the Si site of TiSi2"], "structures, in r²SCAN": {"crystal": {"primitive vectors, Å": [[2.3894, 4.1146, 0.0], [-2.3894, 4.1146, 0.0], [2.3894, 0.0, 4.2614]], "atoms, Å": ["Ti 1.1947 6.172 2.1307", "Ti 0 4.1146 0", "Si 1.1947 0.7206 2.1307", "Si 1.1947 3.394 2.1307", "Si 0 1.3367 0", "Si 0 6.8926 0"], "supercell, in primitive vectors": [[2, 0, 2], [-4, 2, 2], [2, -4, -2]]}, "Ga on the Ti site": {"place in the crystal, Å": [1.195, 6.172, 2.131], "nearest atoms, from there": ["Ga 0 0 0", "Si 1.219 -0.786 -2.19", "Si -1.219 0.786 -2.19", "Si 1.219 0.786 2.19", "Si -1.219 -0.786 2.19", "Si 2.5 -1.422 0.041", "Si 2.5 1.422 -0.041", "Si -2.5 -1.422 -0.041", "Si -2.5 1.422 0.041", "Si 0 2.935 0", "Si 0 -2.935 0", "Ti 1.178 2.057 -2.125", "Ti -1.178 -2.057 -2.125", "Ti 1.178 -2.057 2.125", "Ti -1.178 2.057 2.125", "Si -1.203 3.384 -2.131", "Si 1.203 3.384 2.131", "Si -1.203 -3.384 2.131", "Si 1.203 -3.384 -2.131", "Si -3.598 -0.707 -2.154", "Si -3.598 0.707 2.154", "Si 3.598 0.707 -2.154", "Si 3.598 -0.707 2.154", "Si -0.005 -1.32 -4.283", "Si 0.005 1.32 -4.283", "Si 0.005 -1.32 4.283", "Si -0.005 1.32 4.283"]}, "Ga on the Si site": {"place in the crystal, Å": [1.195, 0.721, 2.131], "nearest atoms, from there": ["Ga 0 -0.029 0", "Si -1.21 0.626 -2.154", "Si 1.21 0.626 2.154", "Ti -1.214 -0.731 2.176", "Ti 1.214 -0.731 -2.176", "Si 0 2.697 0", "Ti 2.417 1.353 0.005", "Ti -2.417 1.353 -0.005", "Si 2.374 -1.433 -0.009", "Si -2.374 -1.433 0.009", "Ti 0 -2.829 0", "Si -1.184 2.033 2.12", "Si 1.184 2.033 -2.12", "Si -1.183 -2.046 -2.121", "Si 1.183 -2.046 2.121", "Ti -1.198 3.397 -2.131", "Ti 1.198 3.397 2.131", "Si -3.586 0.612 2.135", "Si 3.586 0.612 -2.135", "Ti 3.587 -0.723 2.129", "Ti -3.587 -0.723 -2.129", "Si -1.2 -3.502 2.136", "Si 1.2 -3.502 -2.136", "Ti -0.001 1.338 4.269", "Ti 0.001 1.338 -4.269", "Si 0.004 -1.438 4.273", "Si -0.004 -1.438 -4.273"]}}, "run_times": ["r²SCAN relaxation of the perfect crystal in our DFT code (6 atoms): 26 s on 8 vCPUs (AMD EPYC).", "r²SCAN relaxations from several starts, without symmetry, in our DFT code, 2 runs (96 atoms): 653 to 850 s each on 16 vCPUs (AMD EPYC).", "r²SCAN search for lower electronic states in our DFT code, 2 runs (96 atoms): 574 to 694 s each on 16 vCPUs (Intel Xeon).", "PBEsol stresses of the perfect crystal, for its volume, in our DFT code (6 atoms): 46 s on 8 vCPUs (AMD EPYC).", "PBEsol search for lower electronic states in our DFT code, 2 runs (96 atoms): 225 to 308 s each on 16 vCPUs (Intel Xeon, Intel Xeon 6975P-C).", "RPBE stresses of the perfect crystal, for its volume, in our DFT code (6 atoms): 32 s on 8 vCPUs (AMD EPYC).", "RPBE search for lower electronic states in our DFT code, 2 runs (96 atoms): 309 to 498 s each on 16 vCPUs (AMD EPYC, Intel Xeon).", "r²SCAN relaxation in our DFT code, 2 runs (192 atoms): 171 to 544 s each on 16 vCPUs (AMD EPYC, AMD EPYC 9755).", "r²SCAN residual resistivity in our DFT code, 6 runs (96 to 192 atoms): 129 to 449 s each on 16 vCPUs (AMD EPYC, AMD EPYC 9R45, Intel Xeon, Intel Xeon 6975P-C).", "PBEsol residual resistivity in our DFT code, 2 runs (192 atoms): 351 to 408 s each on 16 vCPUs (Intel Xeon).", "RPBE residual resistivity in our DFT code, 2 runs (192 atoms): 321 to 336 s each on 16 vCPUs (Intel Xeon, Intel Xeon 6975P-C).", "LAK stresses of the perfect crystal, for its volume, in our DFT code (6 atoms): 49 s on 8 vCPUs (AMD EPYC).", "LAK residual resistivity in our DFT code, 2 runs (192 atoms): 455 to 467 s each on 16 vCPUs (Intel Xeon 6975P-C).", "r²SCAN single point on the perfect supercell in our DFT code, 2 runs (96 to 192 atoms): 23 to 41 s each on 16 vCPUs (AMD EPYC).", "PBEsol single point on the perfect supercell in our DFT code (192 atoms): 27 s on 16 vCPUs (AMD EPYC).", "RPBE single point on the perfect supercell in our DFT code (192 atoms): 26 s on 16 vCPUs (AMD EPYC).", "r²SCAN stresses of the perfect crystal, for its volume, in our DFT code (6 atoms): 47 s on 8 vCPUs (AMD EPYC)."]}